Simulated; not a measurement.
{"series": "Adatoms on two layers of pseudomorphic Ag on W(110)", "what_changes": "the adatom", "about": "These values are gathered from the members' own records, and the series may have further members that aren't given here. A pair of members is compared in the methods that have both. The methods disagree on it if two put it in opposite orders, each by more than any stated margin, and it's otherwise too close to tell if one is within that margin. Signs are counted likewise. A percentage is null where the mean size is within the margin. Agreement between methods doesn't show that they're right.", "quantities": [{"quantity": "barrier for hopping, in the easiest direction, in eV", "methods_and_checks": ["Plane-wave PAW in the DFT code. Sites and paths were searched on a learned potential that was corrected to each member's first method, and were converged in every semilocal one, while any hybrid's values are single points. A barrier for hopping is the highest saddle on the lowest route that was found from the adatom's lowest site to a copy of it, less that site's energy. On flat faces, mostly of metals, r²SCAN+rVV10's barriers have a median error of 26% against 87 measurements, which misses our mark of 20%. No strained, capped, alloyed or partly covered metal was among them."], "members": [{"member": "Cu", "note": "Its own record lists a doubt.", "r²SCAN+rVV10": 0.34}, {"member": "Mo", "note": "Its own record lists a doubt.", "RPBE": 0.23}, {"member": "Ru", "note": "Its own record lists a doubt.", "RPBE": 0.319}, {"member": "Ag", "note": "Its own record lists a doubt.", "r²SCAN+rVV10": 0.251, "PBEsol": 0.278}, {"member": "W", "note": "Its own record lists a doubt, and the adatom is only metastable on the surface.", "r²SCAN+rVV10": 0.332, "PBEsol": 0.442}], "agreement": {"margin": 0.02, "all methods": {"on_each_member's_sign": {"agree": 2, "disagree": 0}, "on_each_pair's_order": {"agree": 1, "disagree": 0}}, "PBEsol against r²SCAN+rVV10": {"on_each_member's_sign": {"agree": 2, "disagree": 0}, "on_each_pair's_order": {"agree": 1, "disagree": 0}, "mean_difference": 0.0685, "mean_absolute_difference_as_percent_of_the_mean_size": 23.5, "mean_absolute_difference_in_changes_between_members_as_percent_of_their_mean_size": 102.5}}}, {"quantity": "barrier for exchange with a surface atom, in eV", "methods_and_checks": ["Plane-wave PAW in the DFT code. Sites and paths were searched on a learned potential that was corrected to each member's first method, and were converged in every semilocal one, while any hybrid's values are single points. In an exchange the adatom takes a surface atom's place, and that atom becomes the adatom. On flat faces, mostly of metals, r²SCAN+rVV10's barriers have a median error of 26% against 87 measurements, which misses our mark of 20%. No strained, capped, alloyed or partly covered metal was among them."], "members": [{"member": "Cu", "note": "Its own record lists a doubt.", "r²SCAN+rVV10": 0.778, "PBEsol": 0.854, "RPBE": 0.455}, {"member": "Mo", "note": "Its own record lists a doubt.", "r²SCAN+rVV10": 0.842, "PBEsol": 0.857, "RPBE": 0.445}, {"member": "Ru", "note": "Its own record lists a doubt.", "r²SCAN+rVV10": 0.803, "PBEsol": 0.853, "RPBE": 0.468}, {"member": "Ag", "note": "Its own record lists a doubt.", "RPBE": 0.522}, {"member": "W", "note": "Its own record lists a doubt, and the adatom is only metastable on the surface.", "r²SCAN+rVV10": 0.736, "PBEsol": 0.762, "RPBE": 0.384}], "agreement": {"margin": 0.02, "all methods": {"on_each_member's_sign": {"agree": 4, "disagree": 0}, "on_each_pair's_order": {"agree": 3, "disagree": 1, "too_close_to_tell": 2}}, "r²SCAN+rVV10 against RPBE": {"on_each_member's_sign": {"agree": 4, "disagree": 0}, "on_each_pair's_order": {"agree": 3, "disagree": 1, "too_close_to_tell": 2}, "mean_difference": 0.352, "mean_absolute_difference_as_percent_of_the_mean_size": 80.3, "mean_absolute_difference_in_changes_between_members_as_percent_of_their_mean_size": 91.2}, "PBEsol against RPBE": {"on_each_member's_sign": {"agree": 4, "disagree": 0}, "on_each_pair's_order": {"agree": 3, "disagree": 0, "too_close_to_tell": 3}, "mean_difference": 0.393, "mean_absolute_difference_as_percent_of_the_mean_size": 89.8, "mean_absolute_difference_in_changes_between_members_as_percent_of_their_mean_size": 44.3}}}, {"quantity": "adsorption energy, in eV", "methods_and_checks": ["Plane-wave PAW in the DFT code. Sites and paths were searched on a learned potential that was corrected to each member's first method, and were converged in every semilocal one, while any hybrid's values are single points. An adsorption energy is from the clean slab and the free atom, and is negative where the atom binds. Against 26 measured adsorption energies of metal atoms, nearly all on metals, r²SCAN+rVV10's median error is 26% (0.53 eV; always guessing the measured median gives 15%), and it binds too strongly in 21. That misses our mark of 10%."], "members": [{"member": "Cu", "note": "Its own record lists a doubt.", "r²SCAN+rVV10": -2.956, "PBEsol": -2.939, "RPBE": -2.141}, {"member": "Mo", "note": "Its own record lists a doubt.", "r²SCAN+rVV10": -2.061, "PBEsol": -2.4, "RPBE": -1.611}, {"member": "Ru", "note": "Its own record lists a doubt.", "r²SCAN+rVV10": -2.9, "PBEsol": -3.396, "RPBE": -2.247}, {"member": "Ag", "note": "Its own record lists a doubt.", "r²SCAN+rVV10": -2.542, "PBEsol": -2.461, "RPBE": -1.673}, {"member": "W", "note": "Its own record lists a doubt, and the adatom is only metastable on the surface.", "r²SCAN+rVV10": -2.611, "PBEsol": -3.066, "RPBE": -2.138}], "agreement": {"margin": 0.02, "all methods": {"on_each_member's_sign": {"agree": 5, "disagree": 0}, "on_each_pair's_order": {"agree": 8, "disagree": 2}}, "PBEsol against r²SCAN+rVV10": {"on_each_member's_sign": {"agree": 5, "disagree": 0}, "on_each_pair's_order": {"agree": 8, "disagree": 2}, "mean_difference": -0.238, "mean_absolute_difference_as_percent_of_the_mean_size": 10.6, "mean_absolute_difference_in_changes_between_members_as_percent_of_their_mean_size": 75.7}, "RPBE against r²SCAN+rVV10": {"on_each_member's_sign": {"agree": 5, "disagree": 0}, "on_each_pair's_order": {"agree": 8, "disagree": 1, "too_close_to_tell": 1}, "mean_difference": 0.652, "mean_absolute_difference_as_percent_of_the_mean_size": 24.9, "mean_absolute_difference_in_changes_between_members_as_percent_of_their_mean_size": 54.9}}}]}